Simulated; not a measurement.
{"formula": "Sr2CeThN4", "space_group": "P2/m", "property": "spin–orbit splittings at the band edges", "method": {"name": "r²SCAN with spin–orbit coupling", "program": "dft", "known_error": "In our tests on 11 semiconductors with no atom heavier than tellurium, r²SCAN's split-off energies were typically 5% under the measured ones (in Carrier and Wei, arXiv:cond-mat/0403409), while its gaps are usually too narrow, and its spin splittings have had only one test against measurement (Sakano et al., arXiv:1205.3005)."}, "notes": ["The bands, and so the gap, were made self-consistent with spin–orbit coupling, with no atom moved.", "The crystal has an inversion, which with time reversal keeps every level twofold, so no band's spins are split.", "Coordinates of k are in the reciprocal axes of the conventional cell.", "The remaining notes are on the crystal's structure and ground state.", "The gap in r²SCAN is typically 20 to 30% too narrow, by our tests.", "With spin–orbit coupling a gap in r²SCAN is usually too narrow, so it needn't be nearer the real one than the gap without."], "structure": {"cell": {"a": 6.376, "b": 3.685, "c": 6.4, "beta": 109.38}, "sites": [["Sr", "1a", 0, 0, 0], ["Sr", "1e", 0.5, 0.5, 0], ["Ce", "1f", 0, 0.5, 0.5], ["Th", "1g", 0.5, 0, 0.5], ["N", "2m", 0.233, 0, 0.7082], ["N", "2n", 0.2599, 0.5, 0.2902]], "relaxed_in": "r²SCAN", "starting_structure": "a calculated one from the Alexandria database"}, "values": {"r²SCAN_gap_without_the_coupling_eV": 1.22, "r²SCAN_gap_with_the_coupling_eV": 0.92, "valence_top_at": "zone-boundary point k = (0.5, 0.5, −0.5)", "conduction_bottom_at": "zone-boundary point k = (0.5, 0, −0.5)", "valence_spin_splitting_meV": 0, "valence_spin_splitting_coefficient_α_eV_Å": 0, "conduction_spin_splitting_meV": 0, "conduction_spin_splitting_coefficient_α_eV_Å": 0}, "ground_state": {"method": "r²SCAN", "program": "dft", "energy_above_hull_meV_per_atom": 5, "magnetic_order": "none"}, "notes_on_the_results": {"notes": ["Without the coupling, neither edge is a threefold level that lies clear of the other bands, so no split-off energy is given."]}, "run_times": {"this_property": ["r²SCAN+SOC single point with band energies (8 atoms, 54 k-points, with a search for the band edges over many further k-points): 17 s on 16 vCPUs (Intel Xeon)."]}}